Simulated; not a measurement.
{"formula": "ZnMn2O4", "space_group": "I4_1/amd", "property": "relaxed structure and ground state", "method": {"name": "rVV10", "program": "VASP 6.6.1", "in_general": "The crystal is relaxed with density functional theory in VASP, a plane-wave PAW code, using rVV10, a nonlocal van der Waals functional, with spin. DFT starts from a learned potential's guess (PET-MAD or PET-OMat) where that lies near the starting structure, and from the starting structure too where the guess goes far. A few collinear magnetic orders are tried wherever a moment survives, and the relaxation keeps the starting symmetry unless such an order lowers it. All this is at 0 K, for perfectly ordered crystals, without zero-point energy, spin–orbit coupling or a Hubbard U. VASP gives the energies, forces and stresses, and our own optimiser moves the atoms and the cell, with the stress corrected for the finite cutoff.", "caveats": ["This functional's exchange is a GGA's, which makes a magnetic insulator's gap far too narrow, or closes it. In our test rev-vdW-DF2 gave NiCl₂ 1.0 eV, where HSE06 gave 4.2."]}, "notes": ["This functional's exchange is a GGA's, which makes a magnetic insulator's gap far too narrow, or closes it. In our test rev-vdW-DF2 gave NiCl₂ 1.0 eV, where HSE06 gave 4.2."], "values": {"volume_Å3_per_atom": 11.15, "density_g_per_cm3": 5.09, "formation_energy_eV_per_atom": -1.788, "band_gap_eV": 0.82, "least_direct_gap_eV": 0.93, "magnetic_order": "antiferromagnetic", "net_spin_moment_μB_per_formula_unit": 0.0, "largest_atomic_spin_moment_μB": 3.08}, "structure": {"origin_choice": 2, "cell": {"a": 5.761, "c": 9.403}, "sites": [["Zn", "4a", 0, 0.75, 0.125], ["Mn", "8d", 0, 0, 0.5], ["O", "16h", 0, 0.0249, 0.2547]], "relaxed_in": "rVV10", "starting_structure": "a measured one from the Crystallography Open Database", "before_relaxation": {"space_group": "I4_1/amd", "origin_choice": 2, "cell": {"a": 5.722, "c": 9.236}, "sites": [["Zn", "4a", 0, 0.75, 0.125], ["Mn", "8d", 0, 0, 0.5], ["O", "16h", 0, 0.023, 0.261]]}}, "measured": ["Measured at an unlisted temperature: a = 5.722 Å and c = 9.236 Å (Annales de Chimie, page 301, 1972; COD 9012842). The relaxed volume is 3.2% larger. In the measured cell, the relaxed fractional coordinates put every atom within 0.06 Å of its measured place."], "notes_on_the_results": {"notes": ["Relaxed ZnMn₂O₄: space group I4_1/amd, 14 atoms in the primitive cell, 11.15 Å³ per atom, 5.09 g/cm³", "Neighbours: Zn has 4 O at 2.00 Å [ZnO₄ tetrahedron, angles 105 to 112°]. Mn has 6 O (4 at 1.94 and 2 at 2.31 Å) [MnO₆ octahedron, uneven bonds, angles 84 to 96°]. O has 3 Mn (2 at 1.94 and 1 at 2.31 Å) and 1 Zn at 2.00 Å. The shortest Mn–Mn distance is 2.88 Å, Zn–Mn 3.43 Å and Zn–Zn 3.72 Å.", "Formation energy: −1.788 eV per atom, from hcp Zn (space group P6_3/mmc), antiferromagnetic γ-Mn (space group I4/mmm, not its usual form) and O₂ molecules.", "Magnetism: antiferromagnetic, with no net moment. Spins are opposed in all of the Mn–Mn pairs at 2.88 Å and in half at 3.11 Å. The spins form alternating (110) layers, 2.0 Å apart. The moments within atomic spheres, whose radii are about 0.4 of each atom's shortest bond and so grow with it, are Mn ±3.08, O ±0.04 μB.", "This is the lowest state found from eight collinear starts. On the structure relaxed from parallel spins, rougher runs with fewer k-points give the states these energies in meV per Mn, by the share of Mn–Mn pairs that are opposed: this order (all at 2.89 Å, half at 3.12 Å and all at 5.54 Å), −113; all at 2.89 Å, half at 3.12 Å and none at 5.54 Å, −111; half at 2.89 Å, 3/4 at 3.12 Å and half at 5.54 Å, −88; half at 2.89 Å, half at 3.12 Å and half at 5.54 Å, −72; parallel, 0. With each relaxed and with the full k-points, this state lies 117 meV per Mn below parallel spins. The list leaves out further states, from −62 up.", "This order strains the crystal by up to 0.6%, which is averaged out in the structure above.", "Band gap (rVV10): 0.82 eV, indirect, from the zone-boundary point k = (0.5, 0.5, 0) to a point near k = (0.5, 0.47, 0.46). The least direct gap is 0.93 eV, at a point near k = (0.5, 0.47, 0.46). Here k is in the reciprocal axes of the conventional cell."]}, "run_times": {"this_calculation": ["VASP, rVV10 single point, 9 runs (14 atoms, spin-polarised): from 63 s (75 k-points, light settings) to 4.4 min (128 k-points) on 16 vCPUs, summing to 20 min.", "VASP, rVV10 single point, 5 runs (28 atoms, spin-polarised): from 2.4 min to 4.0 min (both of those: 32 k-points, light settings) on 32 vCPUs, summing to 16 min.", "The learned potential PET-OMat, finite-difference Hessian to precondition DFT's relaxation, 3 runs: from 10 s (14 atoms) to 13 s (28 atoms) on 4 vCPUs (AMD EPYC), summing to 35 s.", "VASP, rVV10 relaxation, 2 runs (14 atoms, 75 k-points, spin-polarised): 6.7 min (3 steps) and 12 min (4 steps) on 16 vCPUs (AMD EPYC).", "VASP, rVV10 relaxation (28 atoms, 36 k-points, spin-polarised, 4 steps): 9.3 min on 32 vCPUs (Intel Xeon).", "VASP, rVV10 single point with band energies (14 atoms, 128 k-points, bands at 282 k-points, spin-polarised): 19 min on 16 vCPUs (AMD EPYC).", "Together these used 29 vCPU-hours."]}}